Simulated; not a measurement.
{"formula": "FeS2", "space_group": "Pa-3", "property": "the gap's shift by zero-point motion and by warming, and its slope", "method": {"name": "the gap with temperature, starting from the crystal as relaxed in r²SCAN", "program": "VASP 6.6.1; our DFT code; the learned potential PET-OMAD; the learned potential PET-MAD", "settings": {"functional": "r2SCAN"}, "run_in": "r²SCAN", "by_quantity": ["band gap: r²SCAN's gap plus its shift to 300 K, by r²SCAN's harmonic phonons, and in part a learned potential's expansion of a structure that it relaxed and DFT didn't", "slope of the gap with temperature, zero-point shift of the gap: r²SCAN's harmonic phonons, and in part a learned potential's expansion of a structure that it relaxed and DFT didn't"], "in_general": "Second-order perturbation theory (Allen, Heine and Cardona, non-adiabatic) shifts the ground state's band edges by PBEsol's or r²SCAN's harmonic phonons, corrected for long polar waves. Thermal expansion comes from a learned potential, which relaxes the crystal itself, and its effect from the ground state's method. Anharmonicity, spin–orbit coupling and excitons are omitted. PBE's zero-point shifts mostly lie within 25% of measured ones (Miglio and others, 2020), and slopes are usually too gentle. A run that names no functional takes r²SCAN where the tool allows that for the crystal, and otherwise PBEsol. In our tests on 15 crystals, r²SCAN's zero-point shifts were 40% over measured ones at the median. PBEsol's shifts are ABINIT's or Quantum ESPRESSO 7.5's, with our own pseudopotentials. r²SCAN's are VASP's, from displaced supercells. Our scripts join the sums and work out α, the expansion, supercells' force constants and, outside ABINIT, the longest waves."}, "structure": {"cell": {"a": 5.403}, "sites": [["Fe", "4a", 0, 0, 0], ["S", "8c", 0.385, 0.385, 0.385]], "relaxed_in": "r²SCAN", "starting_structure": "a measured one from the Crystallography Open Database"}, "values": {"zero-point_shift_of_the_gap_with_r²SCAN's_phonons_in_meV": -79, "shift_of_the_gap_at_300_K_from_the_static_crystal's_with_r²SCAN's_phonons_in_meV": -104, "change_of_the_gap_with_temperature_near_300_K_with_r²SCAN's_phonons_in_meV/K": -0.181, "change_of_the_gap_with_temperature_near_300_K_at_a_fixed_lattice_with_r²SCAN's_phonons_in_meV/K": -0.198, "zero-point_shift_of_the_gap_at_a_fixed_lattice_with_r²SCAN's_phonons_in_meV": -84, "shift_of_the_gap_at_300_K_at_a_fixed_lattice_with_r²SCAN's_phonons_in_meV": -112, "band_gap_at_300_K_with_r²SCAN's_phonons_in_eV": 0.81, "Fröhlich_coupling_α_of_the_more_strongly_coupled_carrier_with_r²SCAN's_phonons": 0.6}, "notes_on_the_results": {"notes": ["The gap with temperature, by the non-adiabatic theory of Allen, Heine and Cardona in VASP, with r²SCAN's electrons and harmonic phonons in the ground state's own cell. Between the ground state's band edges this calculation has a gap of 0.94 eV.", "At a fixed lattice, zero-point motion moves the valence edge (at a point near k = (0.45, 0, 0)) by +57 meV and the conduction edge (at Γ) by −28, and so the gap by −84. At 300 K these are +81, −31 and −112 meV.", "For comparison, the long-range field of polar phonons alone would bind a hole by 30 meV (α = 0.56, with ⟨√m⟩² = 8.3 electron masses), and an electron by 7 meV (α = 0.13, with ⟨√m⟩² = 0.45 electron masses). That is Fröhlich's αħω, with ε∞ = 15.1, ε₀ = 18.5 and a mean polar phonon of 53 meV. The Born charges and ε∞ are by perturbation theory in our DFT code, with r²SCAN.", "The phonons' mean energy is 40 meV. The atoms' root mean square displacements along one axis at 0 and 300 K are, in pm: S 4.1 and 5.5; Fe 3.4 and 5.0.", "The thermal expansion is by the quasi-harmonic approximation to first order, in the learned potential PET-OMAD, on a structure that the potential relaxed and DFT didn't. Put on the ground state's own cell, it changes the volume by +0.71% at 0 K and +1.11% at 300 K. In r²SCAN that moves the gap by +5 and +8 meV, with a slope of +0.017 meV/K near 300 K. A second learned potential, PET-MAD, gives its own expansion, likewise of a structure that it relaxed, by which the gap in r²SCAN moves by +12 and +21 meV, with a slope of +0.050 meV/K. Such potentials' expansions are typically 10 to 20% off measurement.", "In all, the gap lies −79 meV from the static crystal's at 0 K, and −104 meV at 300 K. Near 300 K it changes by −0.181 meV/K: −0.198 by vibrations and +0.017 by expansion. With r²SCAN's static gap of 0.91 eV, that leaves 0.81 eV at 300 K.", "The phonons were calculated in one supercell, of 96 atoms and with one wave vector for its electrons, and interpolated to a mesh of 14×14×14, with a correction for longer polar waves. Halving that mesh moves the shifts at 0 and 300 K by 2 and 1 meV, and the slope by 0.00 meV/K. Another valley lies close to the valence edge, and may shift differently."], "on_the_method": {"caveats": ["A second learned potential, PET-MAD, gives its own expansion, likewise of a structure that it relaxed, by which the gap in r²SCAN moves by +12 and +21 meV, with a slope of +0.050 meV/K. Such potentials' expansions are typically 10 to 20% off measurement."]}}, "run_times": {"this_calculation": ["Our DFT code, r²SCAN single point, 8 runs (12 atoms): from 7 s to 28 s (both of those: 250 k-points) on 4 vCPUs (Intel Xeon), summing to 2.0 min.", "Our DFT code, r²SCAN DFPT permittivity and Born charges with their ground state (12 atoms, 128 k-points, 128-point k-mesh for the field's response in a reduced basis, 768-point k-mesh for the sum of the electric susceptibility): 43 s on 16 vCPUs (Intel Xeon).", "The learned potential PET-OMAD, relaxation, and quasi-harmonic phonons in supercells (12-atom unit cell): 95 s on 4 vCPUs (AMD EPYC).", "Our DFT code, r²SCAN single point with band energies, 11 runs (12 atoms, 128 k-points): from 7 s to 15 s (both of those: bands at 24 k-points) on 4 vCPUs (Intel Xeon), summing to 1.9 min.", "The learned potential PET-MAD, relaxation, and quasi-harmonic phonons in supercells (12-atom unit cell): 1.7 min on 4 vCPUs (AMD EPYC)."]}}